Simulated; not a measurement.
{"formula": "MgSb2F12", "space_group": "P-1", "property": "spin–orbit splittings at the band edges", "method": {"name": "r²SCAN with spin–orbit coupling", "program": "dft", "known_error": "In our tests on 11 semiconductors with no atom heavier than tellurium, r²SCAN's split-off energies were typically 5% under the measured ones (in Carrier and Wei, arXiv:cond-mat/0403409), while its gaps are usually too narrow, and its spin splittings have had only one test against measurement (Sakano et al., arXiv:1205.3005)."}, "notes": ["The bands, and so the gap, were made self-consistent with spin–orbit coupling, with no atom moved.", "The crystal has an inversion, which with time reversal keeps every level twofold, so no band's spins are split.", "Coordinates of k are in the reciprocal axes of the conventional cell.", "The remaining notes are on the crystal's structure and ground state.", "The gap of a halide in r²SCAN+rVV10 is typically 25 to 35% too narrow, by our tests."], "structure": {"cell": {"a": 4.933, "b": 5.337, "c": 8.507, "alpha": 74.33, "beta": 89.59, "gamma": 63}, "sites": [["Mg", "1a", 0, 0, 0], ["Sb", "2i", 0.2654, 0.5104, 0.7337], ["F", "2i", 0.0092, 0.7339, 0.8724], ["F", "2i", 0.0345, 0.2604, 0.4468], ["F", "2i", 0.0737, 0.26, 0.807], ["F", "2i", 0.4502, 0.7464, 0.0636], ["F", "2i", 0.4575, 0.7456, 0.7112], ["F", "2i", 0.4617, 0.7467, 0.3708]], "relaxed_in": "r²SCAN+rVV10", "starting_structure": "a guess, made by putting other elements into another crystal's structure, and relaxing or resizing it with learned potentials"}, "values": {"r²SCAN_gap_without_the_coupling_eV": 5.57, "r²SCAN_gap_with_the_coupling_eV": 5.58, "valence_top_at": "zone-boundary point k = (0, 0, 0.5)", "conduction_bottom_at": "Γ", "valence_spin_splitting_meV": 0, "valence_spin_splitting_coefficient_α_eV_Å": 0, "conduction_spin_splitting_meV": 0, "conduction_spin_splitting_coefficient_α_eV_Å": 0}, "ground_state": {"method": "r²SCAN+rVV10", "program": "dft", "energy_above_hull_meV_per_atom": 0, "magnetic_order": "none"}, "notes_on_the_results": {"notes": ["Without the coupling, neither edge is a threefold level that lies clear of the other bands, so no split-off energy is given."]}, "run_times": {"this_property": ["r²SCAN single point (15 atoms, 60 k-points): 13 s on 4 vCPUs (AMD EPYC).", "r²SCAN single point (15 atoms, 224 k-points): 10 s on 16 vCPUs (AMD EPYC).", "r²SCAN single point with band energies (15 atoms, 60 k-points, bands at 192 k-points): 12 s on 16 vCPUs (AMD EPYC).", "r²SCAN single point with band energies (15 atoms, 60 k-points, bands at 14 k-points): 11 s on 4 vCPUs (AMD EPYC).", "r²SCAN+SOC single point with band energies (15 atoms, 60 k-points, with a search for the band edges over many further k-points): 18 s on 16 vCPUs (AMD EPYC).", "Together these used 12 vCPU-minutes."]}}